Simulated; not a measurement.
{"formula": "In2WO6", "space_group": "P2_12_12_1", "property": "band gap", "method": {"name": "HSE06, without phonons or spin–orbit coupling, but for the values that name the coupling", "program": "dft", "known_error": "In our tests on 35 oxides of early transition metals to which it gave over 4 eV, HSE06's gap was always wider than the measured one, mostly an edge of absorption, by 1.0 eV on average."}, "notes": ["The change that spin–orbit coupling makes to the gap is from HSE06 made self-consistent with it."], "values": {"band_gap_eV": 4.21, "gap_type": "direct", "valence_top_at": "Γ", "conduction_bottom_at": "Γ", "least_direct_gap_eV": 4.21, "band_gap_with_spin_orbit_eV": 4.18, "least_direct_gap_with_spin_orbit_eV": 4.18}, "structure": {"cell": {"a": 4.83, "b": 8.922, "c": 20.536}, "sites": [["In", "4a", -0.001, 0.1873, 0.2004], ["In", "4a", 0.002, 0.2103, 0.9334], ["In", "4a", 0.0058, 0.6435, 0.8286], ["In", "4a", 0.0035, 0.629, 0.0617], ["W", "4a", 0.0063, 0.9962, 0.8118], ["W", "4a", 0.0055, 0.9942, 0.0605], ["O", "4a", 0.21, 0.3326, 0.4061], ["O", "4a", 0.2177, 0.64, 0.3914], ["O", "4a", 0.2165, 0.347, 0.6447], ["O", "4a", 0.2283, 0.5225, 0.5135], ["O", "4a", 0.2235, 0.6545, 0.6528], ["O", "4a", 0.2231, 0.4893, 0.7645], ["O", "4a", 0.2269, 0.1388, 0.7652], ["O", "4a", 0.225, 0.0176, 0.1378], ["O", "4a", 0.2284, 0.8323, 0.7821], ["O", "4a", 0.2303, 0.0212, 0.8882], ["O", "4a", 0.2241, 0.1483, 0.0192], ["O", "4a", 0.229, 0.8424, 0.0244]], "relaxed_in": "r²SCAN", "starting_structure": "a calculated one from the Materials Project"}, "ground_state": {"method": "r²SCAN", "program": "dft", "energy_above_hull_meV_per_atom": 8, "band_gap_eV": 3.2, "band_gap_with_spin_orbit_eV": 3.16, "magnetic_order": "none"}, "notes_on_the_results": {"notes": ["The remaining notes are on the crystal's structure and ground state.", "The crystal lies 8 meV per atom above another structure of this formula, one built by analogy with a form of Fe₂WO₆, in space group Pbcn."]}, "run_times": {"this_property": ["HSE06 single point with band energies (72 atoms, 8 k-points, bands at 6 k-points): 5.0 min on 32 vCPUs (AMD EPYC).", "HSE06 single point (72 atoms, 6 k-points): 44 s on 32 vCPUs (AMD EPYC).", "HSE06+SOC single point (72 atoms, 6 k-points): 11 min on 32 vCPUs (Intel Xeon).", "Together these used 8.8 vCPU-hours."]}}